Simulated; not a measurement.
{"formula": "Ba4Si2Te5Se3", "space_group": "P1", "property": "Seebeck coefficient against doping and temperature", "of": {"carriers": "holes"}, "method": {"name": "Boltzmann equation at a constant relaxation time, on r²SCAN's bands with spin–orbit coupling and without rVV10", "program": "The DFT code and BoltzTraP2 26.3.1", "known_error": "In our only tests with gaps over 1 eV in r²SCAN, on three oxides and TiCoSb, whose gaps reach 2.2 eV, it fell short of all 14 measured coefficients, typically by a third. Our checks add no k-points between the lines that a note describes, so a value can occasionally be off by several times what they show, above all where many bands cross near an edge, as in a supercell."}, "notes": ["Each mass is that of one parabolic band with as many holes and the same conductivity or Seebeck coefficient.", "The values without an axis are for grains of all orientations side by side. In so low a symmetry the axes are the conductivity's principal ones, which are found anew at each doping and temperature.", "While one sign of carrier conducts, the coefficient depends on how the relaxation time changes with energy, and not on its length. The second set of values has scattering in proportion to the density of states, which in doped crystals missed measurements by more, nearly always falling short, and sometimes had the wrong sign.", "The highest power factor is sought among the dopings of 10¹⁷ to 10²¹ per cm³ that give the coefficient the carriers' own sign, and leave the Fermi level within 0.5 eV of the gap.", "Doping only moves the Fermi level in the static crystal's bands, which is crude at 10²¹ per cm³. Phonon drag and polarons are left out, and whether the crystal can be so doped or so heated isn't calculated.", "The remaining notes are on the crystal's structure and ground state.", "The gap in r²SCAN+rVV10 is typically 20 to 30% too narrow, by our tests.", "With spin–orbit coupling a gap in r²SCAN+rVV10 is usually too narrow, so it needn't be nearer the real one than the gap without."], "values": {"net_doping_per_cm3": [1e+18, 1e+19, 1e+20, 1e+21], "seebeck_coefficient_microvolt_per_K": {"300 K": [452, 260, 110, 21], "600 K": [566, 370, 189, 52], "900 K": [630, 432, 242, 84]}, "seebeck_coefficient_with_scattering_by_density_of_states_microvolt_per_K": {"300 K": [382, 191, 44, 1], "600 K": [482, 286, 108, 2], "900 K": [547, 350, 161, 16]}, "seebeck_coefficient_by_axis_microvolt_per_K": {"best conducting": {"300 K": [455, 264, 114, 23], "600 K": [572, 376, 195, 52], "900 K": [634, 437, 246, 81]}, "second": {"300 K": [445, 254, 104, 15], "600 K": [557, 361, 181, 53], "900 K": [624, 426, 237, 91]}, "third": {"300 K": [444, 252, 96, 16], "600 K": [544, 347, 163, 57], "900 K": [610, 412, 224, 97]}}, "conductivity_over_relaxation_time_1e18_per_ohm_m_s": {"300 K": [0.043, 0.42, 3.5, 18], "600 K": [0.032, 0.32, 2.9, 16], "900 K": [0.024, 0.24, 2.2, 14]}, "conductivity_over_relaxation_time_by_axis_1e18_per_ohm_m_s": {"best conducting": {"300 K": [0.086, 0.84, 7.2, 41], "600 K": [0.067, 0.66, 6.1, 36], "900 K": [0.052, 0.52, 4.8, 31]}, "second": {"300 K": [0.025, 0.24, 1.9, 8.1], "600 K": [0.018, 0.17, 1.5, 7.6], "900 K": [0.013, 0.13, 1.2, 6.9]}, "third": {"300 K": [0.018, 0.18, 1.4, 3.9], "600 K": [0.012, 0.12, 1.0, 4.0], "900 K": [0.0083, 0.082, 0.73, 3.9]}}, "undoped_seebeck_coefficient_microvolt_per_K": {"900 K": -106}, "undoped_seebeck_coefficient_with_scattering_by_density_of_states_microvolt_per_K": {"900 K": 200}, "undoped_seebeck_coefficient_by_axis_microvolt_per_K": {"best conducting": {"900 K": 391}, "second": {"900 K": -803}, "third": {"900 K": 455}}, "undoped_conductivity_over_relaxation_time_1e18_per_ohm_m_s": {"900 K": 0.00022}, "undoped_conductivity_over_relaxation_time_by_axis_1e18_per_ohm_m_s": {"best conducting": {"900 K": 0.00031}, "second": {"900 K": 0.00028}, "third": {"900 K": 7e-05}}, "undoped_carriers_of_each_sign_per_cm3": {"900 K": 4200000000000000.0}, "fermi_level_below_the_valence_band_top_eV": {"300 K": [-0.07, -0.01, 0.09, 0.28], "600 K": [-0.21, -0.09, 0.05, 0.27], "900 K": [-0.38, -0.2, -0.01, 0.24]}, "conductivity_mass_in_electron_masses": {"300 K": [0.65, 0.67, 0.81, 1.6], "600 K": [0.87, 0.88, 0.99, 1.8], "900 K": [1.2, 1.2, 1.3, 2.0]}, "seebeck_mass_in_electron_masses": {"300 K": [0.72, 0.74, 0.87, 0.69], "600 K": [0.88, 0.88, 0.94, 0.88], "900 K": [0.96, 0.96, 0.98, 0.98]}, "highest_power_factor_over_relaxation_time_1e10_W_per_m_K2_s": {"300 K": 4.2, "600 K": 11, "900 K": 15}, "doping_at_that_power_factor_per_cm3": {"300 K": 1e+20, "600 K": 2e+20, "900 K": 3e+20}, "seebeck_coefficient_at_that_power_factor_microvolt_per_K": {"300 K": 112, "600 K": 151, "900 K": 170}, "gap_of_these_bands_eV": 1.66}, "structure": {"cell": {"a": 7.277, "b": 7.364, "c": 9.447, "alpha": 71.27, "beta": 89.91, "gamma": 89.97}, "sites": [["Ba", "1a", 0, 0, 0], ["Ba", "1a", 0.0003, 0.9572, 0.5092], ["Ba", "1a", 0.4804, 0.4639, 0.3772], ["Ba", "1a", 0.4864, 0.4251, 0.9035], ["Si", "1a", 0.487, 0.0049, 0.7416], ["Si", "1a", 0.9902, 0.4149, 0.1545], ["Te", "1a", 0.4928, 0.8086, 0.5677], ["Te", "1a", 0.494, 0.8429, 0.0202], ["Te", "1a", 0.754, 0.2279, 0.6791], ["Te", "1a", 0.9918, 0.6124, 0.3273], ["Te", "1a", 0.9946, 0.5866, 0.8785], ["Se", "1a", 0.2387, 0.216, 0.2095], ["Se", "1a", 0.2412, 0.2033, 0.6866], ["Se", "1a", 0.7433, 0.2169, 0.2097]], "relaxed_in": "r²SCAN+rVV10", "starting_structure": "a guess, made by putting other elements into another crystal's structure, and relaxing or resizing it with learned potentials"}, "ground_state": {"method": "r²SCAN+rVV10", "program": "dft", "energy_above_hull_meV_per_atom": 7, "magnetic_order": "none"}, "notes_on_the_results": {"notes": ["The bands have a gap of 1.66 eV, against a gap of 1.80 eV without spin–orbit coupling.", "Within 0.3 eV of their top, the valence bands have maxima at Γ (one valley).", "The sums count the calculated bands' states within 1.2 eV of the band edges, with BoltzTraP2's limit on the Fermi function's argument (fd._FD_XMAX) set to 60. For the second set, our script finds the mean squared velocity at each energy in bins of 0.005 meV, on up to eight randomly shifted k-meshes.", "BoltzTraP2 interpolated the bands from 1,924 k-points that symmetry leaves distinct, and misses further points near the edges by about 1 meV. The crystal's lattice planes lie up to 8.9 Å apart, so each k-point near a band edge was put on a line of 12 across the zone, at right angles to those planes. As a check, the sums were repeated with lines of half as many, and with a Fourier series that is smoother from one line to the next, each time with other random shifts. That changes the given tables of Seebeck coefficients and conductivities by 1% or less, with a coefficient's size taken as at least 86 μV/K and at most 500.", "The undoped values hang on the gap, and the coefficient above all on the assumption that electrons and holes have the same relaxation time. At 900 K the two sets disagree even in its sign, so the bands alone don't settle it. At 900 K they hold only for a perfect crystal, since a real one's defects can outnumber so few carriers. At 300 and 600 K so few carriers cross the gap that they aren't given."]}, "run_times": {"this_property": ["r²SCAN single point (14 atoms, 24 k-points): 20 s on 4 vCPUs (AMD EPYC).", "r²SCAN single point (14 atoms, 90 k-points): 22 s on 16 vCPUs (AMD EPYC).", "r²SCAN single point with band energies (14 atoms, 24 k-points, bands at 106 k-points): 42 s on 16 vCPUs (AMD EPYC).", "r²SCAN single point with band energies (14 atoms, 24 k-points, bands at 16 k-points): 32 s on 4 vCPUs (AMD EPYC).", "r²SCAN+SOC single point with band energies, 4 runs (14 atoms, 24 k-points): from 99 s (bands at 46 k-points) to 5.3 min (bands at 198 k-points) on 16 vCPUs (Intel Xeon), summing to 15 min.", "r²SCAN+SOC single point with band energies, 7 runs (14 atoms, 24 k-points): from 7.1 min (bands at 206 k-points) to 9.4 min (bands at 207 k-points) on 16 vCPUs (Intel Xeon), summing to 56 min.", "BoltzTraP2, band interpolation and Boltzmann transport, 3 runs (14 atoms, 24 bands): from 36 s (1,537 irreducible k-points) to 42 s (1,924 irreducible k-points) on 4 vCPUs (AMD EPYC), summing to 2.0 min.", "BoltzTraP2, band interpolation and search for valleys (14 atoms, 24 bands, 484 irreducible k-points): 4 s on 4 vCPUs (AMD EPYC).", "Together these used 19 vCPU-hours."]}}